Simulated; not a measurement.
{"formula": "ZnIn2S4", "space_group": "P-3m1", "property": "phonon spectrum", "method": {"name": "harmonic phonons by finite displacements in r²SCAN+rVV10", "program": "The DFT code for the forces and phonopy 4.13 for the interpolation, with our own scripts for the force constants and sums", "known_error": "In our tests of r²SCAN on insulators without moments, the highest optical frequency at Γ, without any longitudinal shift, was typically 1.3% from the measured one (91 crystals) and the entropy at 298 K 1.2% (62), with nine in ten within about 6 and 4%, but one soft polar mode was 30% too low."}, "notes": ["The force constants are from frozen waves at 4 distinct wavevectors, on a superlattice that is at least 7 Å across.", "The LO–TO splitting is from Born charges and ε∞ found by perturbation theory with r²SCAN.", "The sums over the modes are given whether or not the crystal survives to each temperature, and leave out anharmonicity and thermal expansion.", "An instability between the calculated wavevectors could be missed, as could a weak one to a uniform strain.", "The Debye temperature is that of a Debye spectrum with the same mean frequency, and can lie far from the usual one, which rests on the sound waves.", "The dispersion's lines are in the reciprocal axes of the conventional cell, and run from Γ up to the wave that doubles the primitive cell. A point with * is interpolated, which is least sure for the lowest branches, and can make a real mode imaginary. At ζ = 0 the longitudinal modes have their shift for that direction. On a superlattice under 10 Å across, a low mode with * can be off by half or more, as one was in our test of HfVGe. Here the interpolation may well make the lowest modes too soft.", "Wavevectors q are in the reciprocal axes of the conventional cell."], "caution": "Some of these results are doubtful; see the notes after them.", "values": {"has_imaginary_modes": null, "highest_frequency_cm-1": 397, "optical_frequencies_at_gamma_cm-1": [17, 17, 17, 17, 27, 27, 28, 28, 32, 40, 77, 77, 97, 124, 129, 132, 132, 132, 132, 215, 229, 246, 246, 246, 246, 259, 259, 261, 261, 271, 279, 283, 285, 315, 315, 325, 325, 388, 397], "frequencies_at_zone_boundary_cm-1": {"A": [9, 9, 9, 9, 19, 21, 23, 23, 23, 23, 29, 29, 43, 77, 77, 97, 125, 129, 132, 132, 132, 132, 229, 239, 246, 246, 246, 246, 259, 259, 261, 261, 273, 279, 285, 285, 315, 315, 325, 325, 397, 397], "L": [49, 50, 56, 61, 61, 64, 73, 74, 80, 85, 88, 106, 111, 114, 117, 138, 139, 141, 151, 151, 215, 216, 246, 251, 261, 266, 266, 267, 270, 270, 273, 277, 297, 297, 317, 319, 326, 342, 344, 352, 363, 363], "M": [50, 50, 56, 60, 62, 63, 73, 74, 80, 85, 88, 106, 111, 115, 117, 138, 139, 141, 151, 151, 215, 216, 246, 251, 261, 266, 266, 267, 270, 270, 273, 277, 297, 297, 317, 319, 326, 342, 344, 352, 363, 363]}, "dispersion_cm-1": {"(ζ, 0, 0)": {"ζ = 0": [0, 0, 0, 17, 17, 17, 17, 27, 27, 28, 28, 32, 40, 77, 77, 97, 124, 129, 132, 132, 132, 144, 215, 229, 246, 246, 246, 253, 259, 261, 261, 271, 279, 283, 285, 286, 315, 325, 325, 346, 388, 397], "ζ = 1/4*": [25, 33, 42, 45, 48, 50, 55, 57, 81, 86, 89, 94, 99, 102, 112, 119, 121, 126, 143, 143, 192, 193, 207, 226, 256, 256, 256, 265, 266, 266, 269, 269, 290, 292, 301, 315, 320, 333, 342, 354, 373, 375], "ζ = 1/2": [49, 50, 56, 61, 61, 64, 73, 74, 80, 85, 88, 106, 111, 114, 117, 138, 139, 141, 151, 151, 215, 216, 246, 251, 261, 266, 266, 267, 270, 270, 273, 277, 297, 297, 317, 319, 326, 342, 344, 352, 363, 363]}, "(ζ, ζ, 0)": {"ζ = 0": [0, 0, 0, 17, 17, 17, 17, 27, 27, 28, 28, 32, 40, 77, 77, 97, 124, 129, 132, 132, 132, 144, 215, 229, 246, 246, 246, 253, 259, 261, 261, 271, 279, 283, 285, 286, 315, 325, 325, 346, 388, 397], "ζ = 1/3*": [27, 27, 64, 64, 77, 77, 85, 85, 110, 110, 114, 114, 118, 119, 120, 131, 131, 153, 186, 186, 194, 195, 244, 244, 260, 260, 270, 270, 281, 281, 285, 286, 298, 301, 301, 302, 330, 330, 346, 358, 358, 361], "ζ = 1/2": [49, 50, 56, 61, 61, 64, 73, 74, 80, 85, 88, 106, 111, 114, 117, 138, 139, 141, 151, 151, 215, 216, 246, 251, 261, 266, 266, 267, 270, 270, 273, 277, 297, 297, 317, 319, 326, 342, 344, 352, 363, 363]}, "(0, 0, ζ)": {"ζ = 0": [0, 0, 0, 17, 17, 17, 17, 27, 27, 28, 28, 32, 40, 77, 77, 97, 125, 129, 132, 132, 132, 132, 229, 239, 246, 246, 246, 246, 259, 259, 261, 261, 273, 279, 285, 285, 315, 315, 325, 325, 397, 397], "ζ = 1/4*": [4, 4, 10, 13, 13, 20, 20, 26, 26, 28, 28, 28, 42, 77, 77, 97, 125, 129, 132, 132, 132, 132, 229, 239, 246, 246, 246, 246, 259, 259, 261, 261, 273, 279, 285, 285, 315, 315, 325, 325, 397, 397], "ζ = 1/2": [9, 9, 9, 9, 19, 21, 23, 23, 23, 23, 29, 29, 43, 77, 77, 97, 125, 129, 132, 132, 132, 132, 229, 239, 246, 246, 246, 246, 259, 259, 261, 261, 273, 279, 285, 285, 315, 315, 325, 325, 397, 397]}}, "density_of_states": {"bin_width_cm-1": 20, "percent_of_modes": [1, 5, 6, 9, 7, 8, 7, 3, 2, 2, 3, 2, 6, 14, 6, 5, 4, 5, 4, 1]}, "mean_frequency_cm-1": 193, "mean_frequency_by_element_cm-1": {"Zn": 140, "In": 119, "S": 243}, "debye_temperature_of_the_mean_frequency_K": 370, "widest_gap_cm-1": 0, "zero_point_energy_meV_per_atom": 35.9, "vibrational_free_energy_meV_per_atom": {"50 K": 35, "100 K": 30, "200 K": 11, "298 K": -19, "600 K": -151, "1000 K": -386}, "vibrational_entropy_J_per_K_mol_atoms": {"50 K": 5.0, "100 K": 12.3, "200 K": 24.5, "298 K": 33.3, "600 K": 49.9, "1000 K": 62.4}, "isochoric_heat_capacity_J_per_K_mol_atoms": {"50 K": 7.4, "100 K": 14.1, "200 K": 20.7, "298 K": 22.8, "600 K": 24.4, "1000 K": 24.7}, "isochoric_specific_heat_at_298_K_J_per_g_K": 0.377, "mean_on_site_force_constant_N_per_m": {"Zn": 110, "In": 146, "S": 127}, "rms_displacement_along_one_axis_at_298_K_Å": null, "rms_displacement_along_one_axis_at_0_K_Å": null, "rms_displacement_by_axis_at_298_K_Å": null}, "structure": {"cell": {"a": 3.883, "c": 24.776}, "sites": [["Zn", "2d", "1/3", "2/3", 0.0421], ["In", "2c", 0, 0, 0.2316], ["In", "2d", "1/3", "2/3", 0.6068], ["S", "2d", "1/3", "2/3", 0.1835], ["S", "2d", "1/3", "2/3", 0.4388], ["S", "2d", "1/3", "2/3", 0.703], ["S", "2d", "1/3", "2/3", 0.9384]], "relaxed_in": "r²SCAN+rVV10", "starting_structure": "a calculated one from the Materials Project"}, "ground_state": {"method": "r²SCAN+rVV10", "program": "dft", "energy_above_hull_meV_per_atom": 83, "magnetic_order": "none"}, "notes_on_the_results": {"notes": ["No mode is imaginary at the wavevectors that were calculated. Between them the interpolation dips to 8i cm⁻¹ in a few modes, which is probably its own error. Calculated directly at q = (1/8, 0, 0), where it gave 5i, the lowest mode is 18 cm⁻¹.", "The mode of 9 cm⁻¹ at A is within the calculation's noise of zero, and so might be imaginary.", "The optical frequencies at Γ are without the shift of the longitudinal modes, which takes none above the highest.", "The zone's boundary is listed only where a wave doubles the cell. The softest mode there has 38% of its kinetic energy on In, 32% on S and 30% on Zn, and moves the atoms mostly perpendicular to c.", "The spectrum has no gap wider than 6 cm⁻¹.", "The displacements are unsettled and may be far off, and the sums at 50 to 200 K are less sure than the rest, since they rest on the longest waves, which the interpolation makes too soft.", "The remaining notes are on the crystal's structure and ground state.", "The crystal's relaxation moved far from the starting structure.", "The crystal lies 83 meV per atom above another structure of this formula, one from the Materials Project in space group Fd-3m.", "At its size, the gap in r²SCAN+rVV10 is typically 20 to 40% too narrow, by our tests, and can be under half the real one."]}, "run_times": {"this_property": ["r²SCAN+rVV10 single point, 65 runs: from 14 s (14 atoms, 216 k-points) to 4.7 min (112 atoms, 24 k-points) on 16 vCPUs (AMD EPYC), summing to 93 min.", "r²SCAN DFPT permittivity and Born charges with their ground state (14 atoms, 144 k-points, 441-point k-mesh for the density and further k-points of its own for the field's response): 1.9 min on 16 vCPUs (AMD EPYC).", "phonopy, phonon spectrum and thermal properties from given force constants (14 atoms): 7 s on 4 vCPUs (Intel Xeon).", "phonopy, phonon density of states from given force constants (14 atoms): 3 s on 4 vCPUs (Intel Xeon).", "phonopy, phonon dispersion from given force constants (14 atoms): 1 s on 4 vCPUs (Intel Xeon).", "Together these used 25 vCPU-hours."]}}